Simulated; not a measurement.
{"film": "amorphous In–Ga–Zn oxide (In:Ga:Zn = 1:3:2)", "defect": "an oxygen vacancy", "method": "Plane-wave PAW DFT in VASP 6.6.1, with the potentials In_d, Ga_d_GW, Zn, O and H, at 450 eV, in a periodic amorphous cell of about 72 metal atoms, made self-consistent at the one k-point (¼, ¼, ¼). Each run begins with a rough one in PBEsol, which in a charged cell gives a BRMIX warning, as it starts from neutral atoms. Every run is a single point at a structure that r²SCAN relaxed in our DFT code, in a cell that a learned potential had quenched. A defect's structure is a minimum from a search about one site. It needn't be the lowest there, nor its charge the stable one. The cell has one defect for about 100 O, and a uniform background cancels any charge. Its O are matched to the perfect film's by the least movement, which also names any vacant site, and a distance from the defect is from the nearest of that site and its H. The O K edge is the absorption of X-rays by one O's 1s electron, in the dipole approximation, as the mean of three polarisations. The cell is made self-consistent, without spin, with a whole 1s electron or half of one taken from that O and from the cell, in the meta-GGA r²SCAN or LAK. With that density held, the empty levels are found at four special k-points. A line's energy is its level, plus the cost in total energy of the whole hole in the same functional, plus one constant for each method, which puts crystalline ZnO's highest peak at 537.6 eV, the median of seven published spectra, which span 1.1 eV. Lines are Gaussians, 1 eV wide at half height, and there are no vibrations or excitations of a second electron. Everything is for 528 to 548 eV. The edge is where the cross-section first reaches 0.25 Mb, the mean energy is weighted by it, and a peak is a maximum that stands out by 3% of the highest. An initial-state shift is the depth of r²SCAN's 1s level with no hole, less the mean in the perfect cell. For that, the levels of the half of the atoms that lie furthest from the defect are aligned with the perfect cell's. The O is the hydroxyl's, or at a vacancy the one within 4 Å whose level the vacancy changes most, up or down. It's compared with the O at the same site of the perfect film. A film's spectrum would be the mean over all its O. The initial-state shifts aren't corrected for the charged defect's periodic images or background. In, Ga and Zn count as bonded to O within 2.65, 2.35 and 2.5 Å, and to H within 2.45, 2.2 and 2.25, and H to O within 1.3.", "film's_making": "The film is modelled by 8 cubic, periodic and stoichiometric cells of 168 atoms, with no surface and no hydrogen of their own. A learned potential cooled each from a melt, at 10 K/ps from 1,900 to 700 K, at no pressure. r²SCAN relaxed the cells to zero pressure, though a cube keeps a shear stress of about 1 GPa, and aged them: it put a vacancy (neutral, and +2) or a proton at each O, or a hydride beside each metal atom, relaxed, undid that and relaxed again, and kept any form that was over 0.04 eV lower with no O–O or metal–metal bond. A wider search can still find lower ones. A sputtered or ALD film isn't made so, and its structure may differ.", "known_errors": "At three sites in r²SCAN with a whole hole, a 3×3×3 mesh in place of the four k-points changed the cross-section by 1% on average, and moved the edge and peaks by at most 0.1 eV, though a faint peak can come or go. No larger cell was tried, and no second code has repeated a spectrum.", "lab_check": "Six measured peaks of crystalline β-Ga₂O₃, In₂O₃ and Mg(OH)₂ were compared with our nearest ones. On the scale that we had fixed beforehand, from the highest peaks of ZnO and MgO, r²SCAN's with a whole hole were 1.0 eV off on average, or 30% of the peaks' spacing, which misses our bar of 15%. That matched different peaks of MgO, so after seeing the spectra we set the scale here on ZnO alone. On it the miss is 0.5 eV (15%) with a whole hole in either functional, which is no fresh test. Half a hole does as well on the oxides, but gives no separate first peak in the hydroxide. The heights weren't checked, and we found no measured spectrum of a film like these or of a defect.", "series": "O K edges: oxygen vacancies in amorphous In–Ga–Zn oxide (In:Ga:Zn = 1:3:2)", "cell": {"name": "cell 2, site 112", "atoms_with_no_defect": "In12 Ga36 Zn24 O96", "side_Å": 12.81, "film's_density_g/cm³": 5.48}, "charge": "+2", "metals_about_the_vacant_site_in_the_perfect_film": "Ga3", "atoms_within_4_Å_of_the_defect_or_described_below,_by_their_numbers_in_this_cell,_xyz_in_Å": "the vacant site: 0.00 0.00 0.00; O 108: 0.33 1.35 0.87; Ga 46: 0.78 -0.28 1.52; Ga 47: -0.20 1.65 -0.93; O 95: -0.87 -1.17 1.58; O 73: -1.67 0.89 -1.76; O 158: 2.29 -1.10 0.83; O 104: 1.03 -1.74 -1.99; O 150: 1.31 1.61 -1.96; Zn 48: -2.61 -0.34 1.59; O 84: -2.78 1.45 0.72; O 146: -1.75 -2.19 -1.81; Zn 53: -1.44 -0.65 -2.95; Ga 45: -0.16 -3.05 -1.55; Zn 68: 2.61 -2.05 -0.96; O 140: -0.46 3.42 -0.46; Ga 16: 0.35 3.18 1.45; O 105: 0.29 -3.63 0.17; O 115: 1.50 -0.32 3.32; Ga 24: -3.29 1.50 -1.04; Zn 49: 3.17 1.33 -1.65; In 8: -1.16 -3.29 1.62; Zn 70: 2.09 -2.96 1.67", "about_this_form": ["The film doesn't go back once this defect is undone, so its changes include a lasting rearrangement."], "O": "atom 140", "is": "the most changed O within 4 Å", "neighbours_(and_how_many_O_each_metal_has)": "Ga at 1.85 Å (4 O), Zn at 1.90 Å (4 O), Ga at 2.09 Å (5 O)", "from_the_defect_Å": 3.48, "in_the_perfect_film": "Ga at 1.87 Å (4 O), Ga at 1.91 Å (4 O), Zn at 2.04 Å (4 O)", "moved_from_there_Å": 0.33, "initial-state_shift_in_r²SCAN_eV": -0.45, "of_which_the_change_from_the_perfect_film_eV": -1.1, "absorption_in_the_perfect_film": {"cross-section_in_Mb_at_every_0.5_eV_from_528_eV": {"r²SCAN, whole hole": "0.00 0.00 0.00 0.00 0.00 0.00 0.00 0.01 0.05 0.19 0.48 0.81 1.07 1.41 1.48 1.18 0.91 0.79 0.79 0.86 0.90 0.84 0.62 0.39 0.32 0.33 0.32 0.30 0.32 0.36 0.40 0.41 0.40 0.36 0.33 0.32 0.29 0.29 0.33 0.37 0.36", "r²SCAN, half a hole": "0.00 0.00 0.00 0.00 0.00 0.00 0.01 0.03 0.10 0.22 0.37 0.53 0.75 1.16 1.42 1.38 1.22 1.05 1.02 1.06 1.19 1.23 0.89 0.58 0.51 0.47 0.42 0.41 0.43 0.47 0.50 0.50 0.45 0.41 0.39 0.35 0.33 0.37 0.40 0.38 0.39", "LAK, whole hole": "0.00 0.00 0.00 0.00 0.00 0.00 0.00 0.01 0.05 0.21 0.51 0.84 1.10 1.40 1.43 1.11 0.87 0.75 0.75 0.84 0.89 0.81 0.59 0.38 0.31 0.32 0.31 0.29 0.30 0.35 0.39 0.41 0.40 0.36 0.33 0.31 0.28 0.28 0.33 0.36 0.36"}, "peaks_in_eV_(and_Mb)": {"r²SCAN, whole hole": "534.8 (1.51), 538.0 (0.90), 543.6 (0.41)", "r²SCAN, half a hole": "535.1 (1.43), 538.3 (1.26), 543.2 (0.51)", "LAK, whole hole": "534.8 (1.47), 538.0 (0.89), 543.6 (0.41)"}, "edge_eV": {"r²SCAN, whole hole": 532.62, "r²SCAN, half a hole": 532.61, "LAK, whole hole": 532.58}, "mean_energy_eV": {"r²SCAN, whole hole": 538.36, "r²SCAN, half a hole": 538.73, "LAK, whole hole": 538.33}}, "absorption_with_the_defect": {"cross-section_in_Mb_at_every_0.5_eV_from_528_eV": {"r²SCAN, whole hole": "0.00 0.00 0.00 0.00 0.00 0.01 0.05 0.13 0.26 0.42 0.61 0.87 1.01 0.83 0.70 0.78 0.90 0.89 0.96 1.02 0.89 0.74 0.65 0.61 0.53 0.45 0.38 0.35 0.36 0.39 0.40 0.38 0.36 0.36 0.38 0.37 0.36 0.38 0.39 0.42 0.42", "r²SCAN, half a hole": "0.00 0.00 0.00 0.00 0.01 0.04 0.09 0.16 0.25 0.37 0.52 0.75 0.90 0.85 0.79 0.86 0.87 0.89 1.09 1.17 1.09 1.01 0.92 0.85 0.78 0.64 0.52 0.48 0.49 0.52 0.48 0.44 0.42 0.43 0.43 0.43 0.44 0.44 0.46 0.47 0.46", "LAK, whole hole": "0.00 0.00 0.00 0.00 0.00 0.02 0.06 0.15 0.27 0.43 0.62 0.87 0.96 0.78 0.69 0.80 0.88 0.85 0.94 0.98 0.84 0.70 0.63 0.58 0.51 0.43 0.37 0.35 0.36 0.39 0.39 0.37 0.35 0.36 0.37 0.35 0.35 0.37 0.40 0.42 0.42"}, "peaks_in_eV_(and_Mb)": {"r²SCAN, whole hole": "533.9 (1.02), 537.4 (1.03), 542.9 (0.41)", "r²SCAN, half a hole": "534.1 (0.90), 537.4 (1.18), 542.4 (0.52)", "LAK, whole hole": "533.8 (0.97), 535.9 (0.88), 537.3 (0.99), 542.8 (0.40)"}, "edge_eV": {"r²SCAN, whole hole": 531.98, "r²SCAN, half a hole": 531.98, "LAK, whole hole": 531.92}, "mean_energy_eV": {"r²SCAN, whole hole": 538.63, "r²SCAN, half a hole": 538.96, "LAK, whole hole": 538.62}}, "change_from_the_perfect_film_eV": {"edge": {"r²SCAN, whole hole": -0.64, "r²SCAN, half a hole": -0.63, "LAK, whole hole": -0.66}, "mean energy": {"r²SCAN, whole hole": 0.27, "r²SCAN, half a hole": 0.23, "LAK, whole hole": 0.29}}, "run_times": ["r²SCAN ground state, with core levels and field gradients, in VASP, 2 runs (167 to 168 atoms): 660 to 834 s each on 16 vCPUs (AMD EPYC).", "r²SCAN single point with a core hole, and its absorption at that density, in VASP, 2 runs (167 to 168 atoms): 1,759 to 1,798 s each on 16 vCPUs (Intel Xeon).", "r²SCAN single point with half a core hole, and its absorption at that density, in VASP, 2 runs (167 to 168 atoms): 1,484 to 2,646 s each on 16 vCPUs (AMD EPYC).", "LAK single point with a core hole, and its absorption at that density, in VASP, 2 runs (167 to 168 atoms): 2,910 to 3,097 s each on 16 vCPUs (AMD EPYC, Intel Xeon).", "LAK ground state, with core levels and field gradients, in VASP, 2 runs (167 to 168 atoms): 594 to 1,144 s each on 16 vCPUs (AMD EPYC, Intel Xeon)."]}